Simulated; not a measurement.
{"fragment": "H", "formula": "H", "covered_by": "acac*, 3 in the cell, or 1.8 a nm²", "abbreviations": {"acac": "acetylacetonate, C5H7O2"}, "face": "Ru(10-15)", "about": "Part of a network of reactions for the thermal atomic layer deposition of Ru on itself. The slab was cut from the crystal at rev-vdW-DF2's lattice (a = 2.711, c = 4.276 Å), and is 7.2 Å thick, with its lowest 50% of atoms held. It has narrow (0001) terraces, between steps of both close-packed sorts. In rev-vdW-DF2's tests of this slab with Cl, CO and an adatom, a finer k-mesh than the energies' moved an energy of adsorption by up to 0.01 eV (0.6%), a wider cell (where the site was the same) by 0.01 eV (0.6%), and more held layers by 0.13 eV (7.0%), where the percentages are of those energies' mean size.", "method": "Plane-wave PAW DFT in our DFT code. rev-vdW-DF2 made the structures and vibrations, from starts that learned potentials proposed, and r²SCAN+rVV10, optB88-vdW and RPBE are single points on those structures. optB88-vdW is close kin to rev-vdW-DF2, so their agreement shows little. RPBE has no dispersion, so it binds large fragments too weakly, to the slab and to each other. A star marks what is adsorbed. Energies are electronic, with no zero-point energy unless they say so. PET-MAD ran with D3 dispersion. The slab is Ru100, with its lowest 50 atoms held, in a cell of 1.69 nm² by 25 Å, with a dipole correction. Its k-mesh is 2×2 shifted for structures and 2×2 shifted for energies, which are extrapolated from a Gaussian smearing of 0.2 eV. Each energy had a search for lower electronic states. rev-vdW-DF2's also tested for a magnet, and the other methods have spin only where it found one. In a bond or a structure the slab's atoms are marked (s) and the layer's (l), and z is from the slab's highest atom under the layer alone. Atoms count as bonded within 1.22 times the sum of their covalent radii plus 0.1 Å, and hollows of different stacking aren't told apart. Wavenumbers are with the slab held still, so by the reduced mass the stretch of a bond to one of its atoms is too low, by up to about half where that atom is much the lighter. The layer is held still too, so the stretch of a heavy atom's bond to one of its light atoms can be several times too low. The layer's copies are spectators, and whatever the equation names is added to them. Every structure has that same count, which stay whole on the slab but are arranged anew, and its energy is taken against the layer alone, as its own search arranged it, which needn't be the lowest way. What is added can squeeze the spectators into the rest of a small cell, which can cost more than on a wide face at this coverage. Only a metal atom that is added, bare or in a complex, may bond to spectators, and not if one of its ligands is their like. Any other bond to one counts as another species, and so as another step. Whether such a layer would form, or last at a process's temperature, isn't tested here.", "the_layer_alone_in_rev-vdW-DF2": {"copies_by_their_bonds": {"C to 1 Ru (×2); O to 1 Ru; O to 2 Ru": 1, "O to 2 Ru (×2)": 1, "C to 1 Ru (×2); O to 1 Ru (×2)": 1}}, "known_errors": ["Against 9 binding energies of H, O and small molecules on Ru, Rh and Ir, derived from measurements, the mean absolute error was 0.33 eV (29% of the mean size) in rev-vdW-DF2, 0.49 (43%) in r²SCAN+rVV10, 0.33 (29%) in optB88-vdW and 0.29 (25%) in RPBE. In rev-vdW-DF2, all of them were too strong. RPBE's error is mostly that of NH₃ and two alkanes, which it binds too weakly or not at all. In rev-vdW-DF2, 7 differences between them of over 0.2 eV (0.61 on average) were 25% off, and 100% had the right sign. So rev-vdW-DF2 missed our pass mark (0.2 eV and 25%, with differences under 50% off and 85% right in sign). Trends between faces are barely tested. No measured case had a halogen, a precursor or a large ligand, or was on Mo or a compound.", "That check is of clean faces. Among spectators only two values were checked, water's binding among O on Ru and CO's barrier to burning among O on Rh (with 0.44 of a layer, against the measured 0.5), and the mean absolute error was 0.18 eV (20% of the mean size) in rev-vdW-DF2, 0.33 (37%) in r²SCAN+rVV10, 0.18 (21%) in optB88-vdW and 0.27 (30%) in RPBE. These are too few for a pass.", "A lower arrangement may exist. A fragment that is no step's reactant has seldom had such a start.", "Of 161 random states and tops on covered faces, a search twice as long from another seed found one lower by over 0.1 eV for 29 (18%), by 1.12 eV at most, and only a higher one for 25. It found one for 1 of the 2 that had none.", "In 14 random cases with no spin in the narrower cells, VASP's r²SCAN+rVV10 gave the saddles' heights over their two ends within 0.008 eV of this program's on average (1.0% of their mean size), and 0.04 eV at worst."], "search": "The learned potential PET-MAD relaxed 56 starts, and then 32 changes to the lowest. Another learned potential relaxed the lowest again. DFT relaxed 4 of the proposed structures.", "reaction": "0.5 H2(g) → H*", "its_energy_eV": {"covered": {"rev-vdW-DF2": -0.62, "r²SCAN+rVV10": -0.73, "optB88-vdW": -0.55, "RPBE": -0.47, "range": "0.26 eV, 44% of their mean size (0.18 eV without RPBE)", "signs": "agree"}, "clean": {"rev-vdW-DF2": -0.64, "r²SCAN+rVV10": -0.76, "optB88-vdW": -0.61, "RPBE": -0.53}}, "rise_from_the_clean_face_eV": {"rev-vdW-DF2": 0.03, "r²SCAN+rVV10": 0.02, "optB88-vdW": 0.05, "RPBE": 0.06, "range": "0.04 eV, of values near zero (0.03 eV without RPBE)", "signs": "too near zero to tell"}, "in_rev-vdW-DF2": {"bonded": "H to 3 Ru", "bonded_on_the_clean_face": "H to 2 Ru", "bonds_to_the_slab_Å": {"H1–Ru(s)": [1.88, 1.88, 1.97]}, "bader_charge_e": -0.28, "work_function_eV": {"the_layer_alone": 4.04, "with_it": 4.04}, "wavenumbers_cm-1": "562 889 1137", "to_the_nearest_spectators_Å": ["H1–H(l) 3.20", "H1–H(l) 3.87", "H1–O(l) 4.86"], "structure_Å": "H1 0.00 0.00 0.75; Ru(s) 1.00 0.55 -0.86; Ru(s) -1.52 0.73 -0.10; Ru(s) -0.21 -1.66 -0.10; H(l) 3.04 0.17 1.71; H(l) 0.60 3.69 1.75; O(l) 1.26 -4.56 1.87"}, "notes": ["Some of the clean face's values are from a cell of another width."], "run_times": ["a search for a fragment's layers with the learned potential PET-MAD (240 atoms): 7,437 s on 16 vCPUs (AMD EPYC).", "anneals by molecular dynamics, and relaxations with a learned potential, and not DFT (142 atoms): 126 s on one shared H100.", "relaxations with a learned potential, and not DFT, 2 runs (142 to 143 atoms): 2 to 3 s each on one shared H100.", "rev-vdW-DF2 relaxation of a slab in our DFT code, 8 runs (142 to 143 atoms): 330 to 714 s each on 16 vCPUs (AMD EPYC, Intel Xeon).", "rev-vdW-DF2 single point on a slab in our DFT code, with a search for lower electronic states, 4 runs (142 to 143 atoms): 78 to 2,108 s each on 16 vCPUs (AMD EPYC, Intel Xeon).", "a search for a fragment's poses with the learned potential PET-MAD (101 atoms): 103 s on 16 vCPUs (AMD EPYC).", "a search for a fragment's poses among spectators with the learned potential PET-MAD (143 atoms): 646 s on 16 vCPUs (AMD EPYC).", "r²SCAN+rVV10 single point on a slab in our DFT code, with a search for lower electronic states, 2 runs (142 to 143 atoms): 406 to 1,121 s each on 16 vCPUs (Intel Xeon).", "optB88-vdW single point on a slab in our DFT code, with a search for lower electronic states, 2 runs (142 to 143 atoms): 96 to 242 s each on 16 vCPUs (AMD EPYC, Intel Xeon).", "RPBE single point on a slab in our DFT code, with a search for lower electronic states, 2 runs (142 to 143 atoms): 58 to 64 s each on 16 vCPUs (AMD EPYC).", "rev-vdW-DF2 force constants of an adsorbate by finite differences in our DFT code (143 atoms): 216 s on 16 vCPUs (AMD EPYC)."]}